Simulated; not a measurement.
{"formula": "Ta5Ru6Cu", "space_group": "Immm", "property": "plasma frequency and Fermi velocity", "method": {"name": "r²SCAN", "program": "The DFT code and BoltzTraP2 26.3.1", "known_error": "In our tests on 28 metals, its plasma frequencies missed the measured ones by 13% in the median and were mostly too high, most of all in the magnets Fe and FeSn, at 1.7 and 2.6 times the measured."}, "notes": ["BoltzTraP2 interpolated the bands from 4063 irreducible k-points. The sums over the Fermi surface are at 300 K, without spin–orbit coupling. The plasma frequency is Drude's, unscreened. All electrons are taken to have one mean free path λ, which isn't calculated. Correlations that make electrons heavier are left out."], "structure": {"cell": {"a": 4.412, "b": 6.256, "c": 13.212}, "sites": [["Ta", "2a", 0, 0, 0], ["Ta", "4i", 0, 0, 0.3406], ["Ta", "4j", 0.5, 0, 0.1651], ["Ru", "4h", 0, 0.251, 0.5], ["Ru", "8l", 0, 0.2489, 0.1691], ["Cu", "2d", 0.5, 0, 0.5]], "relaxed_in": "r²SCAN", "starting_structure": "a calculated one from the Alexandria database"}, "values": {"plasma_frequency_eV": 3.06, "rms_fermi_velocity_1e5_m_per_s": 3.21, "resistivity_times_mean_free_path_1e-16_ohm_m2": 18.7, "lowest_plasma_frequency_eV": 2.53, "highest_plasma_frequency_eV": 3.89, "resistivity_times_mean_free_path_along_best_axis_1e-16_ohm_m2": 12.0, "resistivity_times_mean_free_path_along_worst_axis_1e-16_ohm_m2": 26.7}, "ground_state": {"method": "r²SCAN", "program": "dft", "energy_above_hull_meV_per_atom": 6, "magnetic_order": "none"}, "notes_on_the_results": {"notes": ["The plasma frequency is 3.89 eV along b, 2.55 along a and 2.53 along c, with a root mean square of 3.06. On their own k-mesh, these sums have 0.53 states per eV and atom at the Fermi level.", "The resistivity times λ is 12.0 × 10⁻¹⁶ Ω m² along b, 25.2 along a and 26.7 along c, with a harmonic mean of 18.7."]}, "run_times": {"this_property": ["r²SCAN single point with band energies, 14 runs (12 atoms, 243 k-points): from 12 s (bands at 192 k-points) to 34 s (bands at 813 k-points) on 16 vCPUs (AMD EPYC), summing to 5.8 min.", "BoltzTraP2, band interpolation and Boltzmann transport, 4 runs (12 atoms, 9 bands): from 4 s (77 irreducible k-points) to 11 s (1,331 irreducible k-points) on 4 vCPUs (AMD EPYC), summing to 25 s.", "BoltzTraP2, band interpolation and Boltzmann transport (12 atoms, 9 bands, 4,063 irreducible k-points): 1.9 min on 32 vCPUs (AMD EPYC).", "Together these used 2.6 vCPU-hours."]}}